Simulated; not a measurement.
{"formula": "Ba2CaCuMn2F14", "space_group": "C2/c", "property": "band gap and magnetic moments under pressure", "method": {"name": "r²SCAN+U (U = 1.7 eV on Mn), from cells of slightly less and more volume with the shape and atoms relaxed, at 0 K", "program": "dft", "known_error": "In our tests of r²SCAN on nine mostly stiff crystals without moments, the gap's dE/d ln V was on average 1.0 eV from the measured one and its dE/dP 7 meV per GPa, though a soft crystal's error per GPa can be many times that, and those tests say nothing of a magnet's slopes."}, "notes": ["The remaining notes are on the crystal's structure and ground state.", "r²SCAN+U can choose the wrong magnetic order, or give one to a crystal that really has none."], "caution": "The crystal's structure or ground state is in some doubt; see the notes after the results.", "values": {"gap_slope_with_pressure_meV_per_GPa": -59.5, "gap_slope_with_log_volume_eV": 3.54, "least_direct_gap_slope_with_log_volume_eV": 3.61, "log_moment_slope_with_log_volume": 0.04, "hydrostatic_bulk_modulus_GPa": 59.5}, "structure": {"cell": {"a": 13.675, "b": 5.396, "c": 14.865, "beta": 93.56}, "sites": [["Ba", "8f", 0.1883, 0.441, 0.1252], ["Ca", "4e", 0, 0.926, 0.25], ["Cu", "4a", 0, 0, 0], ["Mn", "8f", 0.122, 0.4813, 0.3776], ["F", "8f", 0.0047, 0.4263, 0.6566], ["F", "8f", 0.0532, 0.0694, 0.1179], ["F", "8f", 0.0825, 0.2857, 0.49], ["F", "8f", 0.1212, 0.2192, 0.2939], ["F", "8f", 0.1377, 0.2382, 0.9537], ["F", "8f", 0.1609, 0.2765, 0.7724], ["F", "8f", 0.2493, 0.0849, 0.5922]], "relaxed_in": "r²SCAN+U (U = 1.7 eV on Mn)", "starting_structure": "a calculated one from the Materials Project"}, "ground_state": {"method": "r²SCAN+U", "program": "dft", "energy_above_hull_meV_per_atom": 0, "band_gap_eV": 1.71, "magnetic_order": "ferrimagnetic", "kind_of_order_is_decided_in_this_method": false}, "notes_on_the_results": {"notes": ["With 2% less and more volume (steps of 0.02 in ln V), and the shape and atoms relaxed, in the same magnetic order, the pressure changes by +1.27 and −1.11 GPa, which is a bulk modulus of 59.5 GPa. Each 1% of volume changes a by 0.41%, b by 0.29% and c by 0.31%, and the angles too.", "The r²SCAN+U gap changes by −71 meV when squeezed and by +71 meV when stretched, so dE/d ln V is 3.54 eV and dE/dP is −59.5 meV per GPa.", "The least direct gap changes by −71 meV when squeezed and by +73 meV when stretched, so its dE/d ln V is 3.61 eV and its dE/dP is −60.7 meV per GPa.", "The integral of the spin density's size, which is 0.46 μB per atom, changes by −0.08% when squeezed and by +0.08% when stretched, so d ln m/d ln V is 0.04. The net moment doesn't change.", "The remaining notes are on the crystal's structure and ground state.", "The magnetic order is undecided, since the lowest states are too close to rank with confidence.", "The crystal has moments on Cu, which has no U, and in our tests on such compounds the gap in r²SCAN+U was typically a third of HSE06's."]}, "run_times": {"this_property": ["r²SCAN+U relaxation in a fixed cell, 7 runs (40 atoms, 80 k-points, spin-polarised): from 65 s (2 steps) to 3.1 min (6 steps) on 16 vCPUs (AMD EPYC), summing to 16 min.", "r²SCAN+U single point with band energies, 3 runs (40 atoms, 80 k-points, bands at 36 k-points, spin-polarised): 69 to 79 s each on 16 vCPUs (AMD EPYC), summing to 3.7 min.", "Together these used 5.3 vCPU-hours."]}}